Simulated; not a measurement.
{"formula": "Y2Ni3Al5", "space_group": "Cmc2_1", "property": "plasma frequency and Fermi velocity", "method": {"name": "r²SCAN", "program": "The DFT code and BoltzTraP2 26.3.1", "known_error": "In our tests on 28 metals, its plasma frequencies missed the measured ones by 13% in the median and were mostly too high, most of all in the magnets Fe and FeSn, at 1.7 and 2.6 times the measured."}, "notes": ["BoltzTraP2 interpolated the bands from 792 irreducible k-points. The sums over the Fermi surface are at 300 K, without spin–orbit coupling. The plasma frequency is Drude's, unscreened. All electrons are taken to have one mean free path λ, which isn't calculated. Correlations that make electrons heavier are left out."], "structure": {"cell": {"a": 4.126, "b": 24.466, "c": 6.518}, "sites": [["Y", "4a", 0, 0.022, 0], ["Y", "4a", 0, 0.3252, 0.0523], ["Ni", "4a", 0, 0.1096, 0.7492], ["Ni", "4a", 0, 0.2719, 0.5653], ["Ni", "4a", 0, 0.4504, 0.7867], ["Al", "4a", 0, 0.098, 0.3681], ["Al", "4a", 0, 0.2076, 0.8643], ["Al", "4a", 0, 0.2131, 0.2608], ["Al", "4a", 0, 0.3709, 0.5284], ["Al", "4a", 0, 0.4439, 0.17]], "relaxed_in": "r²SCAN", "starting_structure": "a calculated one from the Alexandria database"}, "values": {"plasma_frequency_eV": 3.39, "rms_fermi_velocity_1e5_m_per_s": 4.08, "resistivity_times_mean_free_path_1e-16_ohm_m2": 18.3, "lowest_plasma_frequency_eV": 1.59, "highest_plasma_frequency_eV": 4.9, "resistivity_times_mean_free_path_along_best_axis_1e-16_ohm_m2": 9.14, "resistivity_times_mean_free_path_along_worst_axis_1e-16_ohm_m2": 77.5}, "ground_state": {"method": "r²SCAN", "program": "dft", "energy_above_hull_meV_per_atom": 101, "magnetic_order": "none"}, "notes_on_the_results": {"notes": ["The plasma frequency is 4.90 eV along a, 2.81 along c and 1.59 along b, with a root mean square of 3.39. On their own k-mesh, these sums have 0.43 states per eV and atom at the Fermi level.", "The resistivity times λ is 9.14 × 10⁻¹⁶ Ω m² along a, 24.2 along c and 77.5 along b, with a harmonic mean of 18.3."]}, "run_times": {"this_property": ["r²SCAN single point with band energies, 7 runs (20 atoms, 144 k-points): from 30 s (bands at 62 k-points) to 1.7 min (bands at 320 k-points) on 16 vCPUs, summing to 6.5 min.", "BoltzTraP2, band interpolation and Boltzmann transport, 4 runs (20 atoms, 12 bands): from 3 s (125 irreducible k-points) to 8 s (792 irreducible k-points) on 4 vCPUs (AMD EPYC), summing to 18 s.", "Together these used 1.7 vCPU-hours."]}}